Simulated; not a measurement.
{"formula": "V3WCr", "space_group": "C2/m", "property": "Bader charges", "method": {"name": "r²SCAN, with Bader's analysis of the density", "program": "our DFT code", "known_error": "In our tests on over 100 crystals, our DFT code's and VASP's mean charges of an element differed by 0.01 e in the median, and by about 0.3 e at most, in perchlorates, where our DFT code's match a calculation with all the electrons."}, "notes": ["Sites are numbered by element in the order of the structure's list, and are given only where an element's atoms differ by 0.05 e or more.", "A Bader charge is not an oxidation state: in a salt it's usually smaller, and in an alloy it also counts how the atoms share the space.", "Our own script averages the atoms' charges, and gives any maximum of the density on a bond between two like atoms of a non-metal or metalloid to those atoms.", "Electrons between the atoms, as in an electride, count as an atom's unless the density has a maximum there.", "The values leave out spin–orbit coupling.", "The remaining notes are on the crystal's structure and ground state.", "r²SCAN puts the magnetic metals Cr, Fe and Co too low in energy beside many of their compounds, so one that has been made can seem unstable, most of all where that element is among its competing phases."], "structure": {"cell": {"a": 15.203, "b": 2.988, "c": 6.006, "beta": 101.79}, "sites": [["V", "4i", 0.1033, 0, 0.0521], ["V", "4i", 0.3005, 0, 0.1554], ["V", "4i", 0.3017, 0, 0.6453], ["W", "4i", 0.4995, 0, 0.2547], ["Cr", "4i", 0.1027, 0, 0.5518]], "relaxed_in": "r²SCAN", "starting_structure": "a calculated one from the Alexandria database"}, "values": {"mean_charges_e": {"V": 0.28, "W": -0.67, "Cr": -0.18}, "charges_of_unlike_sites_e": {"V1": 0.41, "V2": 0.21, "V3": 0.23}, "mean_basin_volumes_Å3": {"V": 12.1, "W": 18.0, "Cr": 12.5}}, "ground_state": {"method": "r²SCAN", "program": "our DFT code", "energy_above_hull_meV_per_atom": 50, "magnetic_order": "none"}, "run_times": {"this_property": ["Our DFT code, r²SCAN single point with Bader charges (10 atoms, 756 k-points): 25 s on 16 vCPUs (AMD EPYC)."]}}